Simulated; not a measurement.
{"formula": "Ga2O3", "space_group": "C2/m", "property": "a dopant's or impurity's charge states, levels and formation energy", "of": {"defect": "Ni on Ga's site", "site": ["Ga", "4i", 0.3413, 0, 0.1856]}, "series": ["Guests on Ga's site in Ga2O3 (C2/m)", "Ni on Ga's site in different crystals"], "results": {"r²SCAN": {"method": {"name": "r²SCAN supercell at one k-point, searched from several starting structures in PBEsol, corrected for its size, and set against HSE06's band edges, with the energies of the states that are stable or nearly so from a larger supercell of 160 atoms", "program": "VASP 6.6.1 for the supercells and the alignment of the band edges, and our DFT code for the host's permittivities, gap in HSE06 and competing phases, with our own scripts for the search, the relaxations and the size correction", "known_error": "As it's run here, against 45 measured levels of 3d metals on a site (19 in Si or Ge), this method was 0.21 eV off on average, or 17% of the gap (101% at worst), and mostly too high, where guessing mid-gap is 24% off. Any that it didn't find in the gap (8) count as at its edge. That missed our pass mark, since it often mistook the change from one guest to another. As it's run here, 30 levels of 3d metals were 0.19 eV from measured ones on average, or 22% of their mean depth, and mostly too high. Any that it didn't find in the gap (1) count as at its edge. The tests of the method as it's run here weren't blind: the calculation, and our rules for which values count, were refined after results on those cases had been seen, though nothing was fitted to them. With earlier builds and no larger supercell, a blind test passed our mark on 28 levels of Ti to Cu, nearly all in tetrahedral semiconductors, whose depths were 0.18 eV from measured ones on average (21% of the mean depth), though both in gaps of over 3.5 eV were 0.8 eV too high. Formation energies were checked only for 8 interstitial 3d metals in Si, and were 0.43 eV (16%) from measured ones on average, and mostly too low.", "formation_energies": "They are VASP's, all lowered by 0.07 eV, which is our DFT code's difference from it on single points at a charge of 0, each with its own elements. That is because VASP's PAW files here are lighter."}, "values": {"host_band_gap_in_HSE06_eV": 4.2, "stable_charges": [1, 0, -1], "transition_levels": [{"charges": "+1/0", "above_valence_band_eV": 1.63, "below_conduction_band_eV": 2.56}, {"charges": "0/-1", "above_valence_band_eV": 2.27, "below_conduction_band_eV": 1.92}], "formation_energy_with_fermi_level_at_valence_band_top_eV": {"+1": -0.57, "0": 1.06, "-1": 3.33}, "formation_energy_with_fermi_level_in_mid_gap_eV": 1.06, "growth_for_these_energies": {"favours_the_defect": "most", "chemical_potentials_from_elements_at_0_K_eV": {"Ni": -1.6, "Ga": -3.57}, "in_equilibrium_with": ["O₂ gas at 1000 K and 1 bar", "solid NiGa₂O₄ from OQMD"]}, "unpaired_electrons": {"+1": 0, "0": 1, "-1": 2}, "capture_of_a_carrier": {"charge_before": -1, "captures": "hole", "zero_phonon_line_eV": 2.27, "relaxation_energy_eV": 0.86, "mean_phonon_energy_meV": 64, "huang_rhys_factor": 13.4, "classical_barrier_to_nonradiative_capture_eV": 0.58, "emission_peak_if_radiative_eV": 1.41, "emission_width_at_300_K_eV": 0.6}}, "bader_charges": {"method": "Bader's partition of r²SCAN's density in our DFT code, on VASP's structures and spins, in units of e. They are usually much smaller than formal charges.", "by_the_cell's_charge": {"+1": {"guest": 1.6, "atom_that_it_replaces": 2.03, "nearest_neighbours": [{"element": "O", "count": 6, "mean_charge": -1.16, "in_the_perfect_crystal": -1.33}]}, "0": {"guest": 1.5, "atom_that_it_replaces": 2.03, "nearest_neighbours": [{"element": "O", "count": 6, "mean_charge": -1.24, "in_the_perfect_crystal": -1.33}]}, "−1": {"guest": 1.32, "atom_that_it_replaces": 2.03, "nearest_neighbours": [{"element": "O", "count": 6, "mean_charge": -1.31, "in_the_perfect_crystal": -1.33}]}}}, "second_code": {"method": "Our DFT code repeated the stable states in r²SCAN as single points on VASP's structures and spins, with its own PAW files and its own energies of the elements. It then searched each for a lower electronic state, with the spin free and the atoms held. The structures, the band edges, any change in a larger supercell and any hydrogen-like estimate are taken from the first calculation, so those aren't checked.", "levels_above_valence_band": {"(+1/0)": {"VASP_eV": 1.63, "dft_eV": 1.64, "difference_as_percent_of_the_gap": 0.3}, "(0/−1)": {"VASP_eV": 2.27, "dft_eV": 2.27, "difference_as_percent_of_the_gap": 0.0}}, "formation_energy_from_the_elements_in_mid_gap": {"VASP_eV": 3.1, "dft_eV": 3.03, "difference_as_percent": -2.2}, "search_by_charge": {"+1": "It found no state more than 0.05 eV lower.", "0": "It found no state more than 0.05 eV lower.", "−1": "It found no state more than 0.05 eV lower."}}, "g0w0": {"method": "Our DFT code ran G₀W₀ from r²SCAN, without spin–orbit coupling, on the host's own cell, with a k-mesh of 5×3×5, and on the defect's closed shells, with the supercell's 80 sites and one k-point. A closed shell's quasiparticle gives the level with the atoms held, and our own code corrects that for the cell's size, taking its charge as a point. VASP's energy of the relaxation that follows is added where an electron leaves, and subtracted where one arrives. A level that takes several electrons at once is the mean of its steps. These levels weren't converged in the cell's size or checked against measurements, and a d or f level can depend strongly on the functional from which G₀W₀ starts.", "host's_gap_eV": 4.91, "levels": {"(+1/0)": {"r²SCAN's_level_as_percent_of_HSE06's_gap": 39, "G₀W₀'s_level_above_its_valence_band_eV": 1.84, "as_percent_of_its_gap": 37, "steps": [{"from_charge": 1, "to_charge": 0, "G₀W₀'s_level_with_the_atoms_held_eV": 2.66, "r²SCAN's_relaxation_energy_eV": 0.85, "change_in_a_larger_supercell_eV": 0.03}]}}}}, "HSE06": {"method": {"name": "HSE06 supercell at one k-point, with the atoms relaxed from where r²SCAN left them after a search in PBEsol, and also from where the other hybrid did, and corrected for its size, with r²SCAN's changes of energy in a larger supercell of 160 atoms", "program": "Our DFT code, after the semilocal runs in VASP 6.6.1, with our own scripts for the search, the relaxations and the size correction", "known_error": "As it's run here, against 45 measured levels of 3d metals on a site (19 in Si or Ge), this method was 0.18 eV off on average, or 16% of the gap (101% at worst), where guessing mid-gap is 24% off. Any that it didn't find in the gap (7) count as at its edge. That missed our pass mark, since it often mistook the change from one guest to another. As it's run here, 30 levels of 3d metals were 0.18 eV from measured ones on average, or 21% of their mean depth. Any that it didn't find in the gap (5) count as at its edge. The tests of the method as it's run here weren't blind: the calculation, and our rules for which values count, were refined after results on those cases had been seen, though nothing was fitted to them."}, "values": {"host_band_gap_eV": 4.21, "stable_charges": [1, 0, -1], "transition_levels": [{"charges": "+1/0", "above_valence_band_eV": 1.05, "below_conduction_band_eV": 3.15}, {"charges": "0/-1", "above_valence_band_eV": 1.76, "below_conduction_band_eV": 2.44}], "capture_of_a_carrier": {"charge_before": 0, "captures": "electron", "zero_phonon_line_eV": 2.44, "relaxation_energy_eV": 1.12, "mean_phonon_energy_meV": 77, "huang_rhys_factor": 14.5, "classical_barrier_to_nonradiative_capture_eV": 0.39, "emission_peak_if_radiative_eV": 1.33, "emission_width_at_300_K_eV": 0.73}}}, "DD-RSH-CAM": {"method": {"name": "DD-RSH-CAM supercell at one k-point, with the atoms relaxed from where r²SCAN left them after a search in PBEsol, and also from where the other hybrid did, and corrected for its size, with r²SCAN's changes of energy in a larger supercell of 160 atoms", "program": "Our DFT code, after the semilocal runs in VASP 6.6.1, with our own scripts for the search, the relaxations and the size correction", "known_error": "As it's run here, against 42 measured levels of 3d metals on a site (19 in Si or Ge), this method was 0.23 eV off on average, or 19% of the gap (89% at worst), where guessing mid-gap is 24% off. Any that it didn't find in the gap (7) count as at its edge. That missed our pass mark, since it often mistook the change from one guest to another. It gave no value for 3 more. As it's run here, 27 levels of 3d metals were 0.44 eV from measured ones on average, or 51% of their mean depth. We count that as a miss. Any that it didn't find in the gap (7) count as at its edge. It gave no value for 3 more, which may be the harder ones. The tests of the method as it's run here weren't blind: the calculation, and our rules for which values count, were refined after results on those cases had been seen, though nothing was fitted to them."}, "values": {"host_band_gap_eV": 5.72, "stable_charges": [1, 0, -1], "transition_levels": [{"charges": "+1/0", "above_valence_band_eV": 1.55, "below_conduction_band_eV": 4.17}, {"charges": "0/-1", "above_valence_band_eV": 2.5, "below_conduction_band_eV": 3.23}], "capture_of_a_carrier": {"charge_before": 0, "captures": "electron", "zero_phonon_line_eV": 3.23, "relaxation_energy_eV": 0.95, "mean_phonon_energy_meV": 79, "huang_rhys_factor": 12.1, "classical_barrier_to_nonradiative_capture_eV": 1.35, "emission_peak_if_radiative_eV": 2.27, "emission_width_at_300_K_eV": 0.68}}}}, "agreement": "The functionals r²SCAN, HSE06 and DD-RSH-CAM agree that this defect can turn positive (a donor level) or negative (an acceptor level), and that it is stable at a charge of +1, 0 and −1. A level counts here however deep it is, and needn't dope the crystal. Of the levels that can be compared, (+1/0) differs most: r²SCAN, HSE06 and DD-RSH-CAM put it 39%, 25% and 27% of the way up their gaps, and differ by 14% of the gap. These results aren't independent: the hybrids start from r²SCAN's structures and spins, or from each other's, and try no other charge, and r²SCAN takes HSE06's band edges. At a charge of +1 their spins differ, with a net moment of 0 μB in r²SCAN, 0 μB in HSE06 and 4 μB in DD-RSH-CAM. At a charge of 0 their spins differ, with a net moment of 1 μB in r²SCAN, 1 μB in HSE06 and 3 μB in DD-RSH-CAM.", "formation_energy_from_the_elements_in_mid_gap": {"about": "The guest comes from its element at 0 K, and any atom that it replaces returns to its own, so no compound limits their chemical potentials. The Fermi level is in the middle of HSE06's gap, and each method has its own lowest charge there. The elements have r²SCAN's structures and magnetic orders in each method, but for weak moments and moves worth under 0.05 eV, and any change that r²SCAN found in a larger supercell is added in each. Unless it's noted otherwise, the r²SCAN and rev-vdW-DF2 values are VASP's, shifted by our DFT code's difference from it on single points in r²SCAN. The HSE06 value comes from the same code and supercells as its levels, with no dispersion forces. The rev-vdW-DF2 value comes from single points in VASP on r²SCAN's structures and spins, at each charge within 0.5 eV of the lowest in r²SCAN. HSE06's and rev-vdW-DF2's formation energies haven't been checked against measurements. The charge in mid-gap is 0 in r²SCAN, −1 in HSE06, 0 in rev-vdW-DF2. HSE06's value rests on elemental Ni, and a hybrid is poorly suited to a magnetic metal.", "r²SCAN": {"program": "VASP, shifted towards our DFT code", "charge": 0, "energy_eV": 3.03}, "HSE06": {"program": "our DFT code", "charge": -1, "energy_eV": 2.4, "by_charge_with_fermi_level_at_valence_band_top_eV": {"+1": 1.69, "0": 2.74, "−1": 4.5}}, "rev-vdW-DF2": {"program": "VASP, shifted towards our DFT code", "charge": 0, "energy_eV": 3.23}, "agreement": {"on_the_sign": "they agree", "spread_eV": 0.83, "spread_as_percent_of_the_mean_size": 29}}, "explaining_quantities": {"about": "These are for the first supercell, and the charges that came out stable, except those whose energy is only an estimate. Each functional relaxes from the last one's structure, and stops once it's predicted to gain under 8 meV more (16 in r²SCAN, after its first step), so distances may be a few hundredths of an Å off its own minimum, or still the last one's. One k-point can split bonds that should be equal, by as much as 6% for a soft centre in a narrow gap, and so a splitting of that size doesn't show a real distortion. A guest's move off its site may be false too. Orbitals are Kohn–Sham ones at the supercell's one k-point, which misses the band edges, and count from that functional's own valence-band top with no correction for the cell's charge, so they aren't transition levels. The nearest atoms needn't all be bonded.", "host_band_edges_on_r²SCAN's_structure_with_the_mean_potentials_aligned": {"r²SCAN": {"valence_band_top_eV": 0.0, "conduction_band_bottom_eV": 3.0}, "HSE06": {"valence_band_top_eV": -0.86, "conduction_band_bottom_eV": 3.34}}, "host_static_permittivity_in_r²SCAN_principal_values": [10.1, 10.5, 12.4], "r²SCAN": {"moments_and_shares": "within VASP's atomic spheres", "nearest_atoms_of_the_replaced_atom_Å": {"O": [1.94, 1.95, 1.95, 2.01, 2.07, 2.07]}, "by_charge": {"+1": {"nearest_atoms_Å": {"O": [1.88, 1.89, 1.89, 1.89, 1.94, 1.94]}, "guest_off_its_site_Å": 0.08, "largest_move_of_a_host_atom_Å": 0.11, "the_cell's_moment_μB": 0, "highest_filled_orbital": {"eV": -0.06, "percent_on_the_guest": 0}, "lowest_empty_orbital": {"eV": 1.2, "percent_on_the_guest": 55}}, "0": {"nearest_atoms_Å": {"O": [1.87, 1.88, 1.96, 2.0, 2.04, 2.08]}, "guest_off_its_site_Å": 0.06, "largest_move_of_a_host_atom_Å": 0.1, "the_cell's_moment_μB": 1, "moment_on_the_guest_μB": 0.85, "highest_filled_orbital": {"eV": 0.79, "percent_on_the_guest": 45}, "lowest_empty_orbital": {"eV": 1.46, "percent_on_the_guest": 55}}, "-1": {"nearest_atoms_Å": {"O": [1.99, 2.03, 2.03, 2.04, 2.11, 2.12]}, "guest_off_its_site_Å": 0.05, "largest_move_of_a_host_atom_Å": 0.09, "the_cell's_moment_μB": 2, "moment_on_the_guest_μB": 1.67, "highest_filled_orbital": {"eV": 1.42, "percent_on_the_guest": 84}, "lowest_empty_orbital": {"eV": 3.97, "percent_on_the_guest": 2}}}}, "HSE06": {"moments_and_shares": "Hirshfeld's and Voronoi's, in our DFT code", "nearest_atoms_of_the_replaced_atom_Å": {"O": [1.94, 1.94, 1.94, 2.01, 2.08, 2.08]}, "by_charge": {"+1": {"nearest_atoms_Å": {"O": [1.87, 1.87, 1.88, 1.88, 1.93, 1.93]}, "guest_off_its_site_Å": 0.08, "largest_move_of_a_host_atom_Å": 0.12, "the_cell's_moment_μB": 0, "highest_filled_orbital": {"eV": -0.07, "percent_on_the_guest": 0}, "lowest_empty_orbital": {"eV": 2.58, "percent_on_the_guest": 51}}, "0": {"nearest_atoms_Å": {"O": [1.87, 1.87, 1.96, 2.0, 2.04, 2.08]}, "guest_off_its_site_Å": 0.06, "largest_move_of_a_host_atom_Å": 0.11, "the_cell's_moment_μB": 1, "moment_on_the_guest_μB": 0.88, "highest_filled_orbital": {"eV": 0.37, "percent_on_the_guest": 22}, "lowest_empty_orbital": {"eV": 2.85, "percent_on_the_guest": 53}}, "-1": {"nearest_atoms_Å": {"O": [2.01, 2.04, 2.04, 2.06, 2.12, 2.13]}, "guest_off_its_site_Å": 0.04, "largest_move_of_a_host_atom_Å": 0.1, "the_cell's_moment_μB": 2, "moment_on_the_guest_μB": 1.72, "highest_filled_orbital": {"eV": 0.79, "percent_on_the_guest": 33}, "lowest_empty_orbital": {"eV": 5.19, "percent_on_the_guest": 0}}}}, "DD-RSH-CAM": {"moments_and_shares": "Hirshfeld's and Voronoi's, in our DFT code", "nearest_atoms_of_the_replaced_atom_Å": {"O": [1.94, 1.94, 1.94, 2.01, 2.08, 2.08]}, "by_charge": {"+1": {"nearest_atoms_Å": {"O": [1.9, 1.93, 1.96, 1.99, 2.05, 2.07]}, "guest_off_its_site_Å": 0.1, "largest_move_of_a_host_atom_Å": 0.23, "the_cell's_moment_μB": 4, "moment_on_the_guest_μB": 2.45, "highest_filled_orbital": {"eV": -0.05, "percent_on_the_guest": 0}, "lowest_empty_orbital": {"eV": 3.86, "percent_on_the_guest": 3}}, "0": {"nearest_atoms_Å": {"O": [1.93, 1.94, 1.95, 1.98, 2.07, 2.08]}, "guest_off_its_site_Å": 0.02, "largest_move_of_a_host_atom_Å": 0.02, "the_cell's_moment_μB": 3, "moment_on_the_guest_μB": 2.45, "highest_filled_orbital": {"eV": 0.01, "percent_on_the_guest": 0}, "lowest_empty_orbital": {"eV": 5.74, "percent_on_the_guest": 86}}, "-1": {"nearest_atoms_Å": {"O": [2.02, 2.04, 2.05, 2.07, 2.14, 2.15]}, "guest_off_its_site_Å": 0.04, "largest_move_of_a_host_atom_Å": 0.11, "the_cell's_moment_μB": 2, "moment_on_the_guest_μB": 1.82, "highest_filled_orbital": {"eV": 0.3, "percent_on_the_guest": 11}, "lowest_empty_orbital": {"eV": 6.75, "percent_on_the_guest": 1}}}}}, "structure": {"host": {"relaxed_in": "r²SCAN", "relaxed_by": "our DFT code", "cell": {"a": 12.256, "b": 3.04, "c": 5.809, "beta": 103.81}, "sites": [["Ga", "4i", 0.0905, 0, 0.2948], ["Ga", "4i", 0.3413, 0, 0.1856], ["O", "4i", 0.1642, 0, 0.6091], ["O", "4i", 0.1733, 0, 0.0635], ["O", "4i", 0.4963, 0, 0.7562]], "starting_structure": "a measured one from the Crystallography Open Database"}, "defect_in_r²SCAN": {"supercell_vectors_Å": [[7.517, 1.52, -5.638], [-6.128, 7.599, -0.002], [4.74, 7.599, 5.643]], "the_16_nearest_atoms_from_the_guest_by_charge_Å": {"+1": [["O", 1.83, 0.0, 0.41], ["O", -0.35, 1.43, 1.19], ["O", -0.35, -1.43, 1.18], ["O", -1.81, 0.0, -0.55], ["O", 0.18, 1.45, -1.28], ["O", 0.18, -1.45, -1.28], ["Ga", 0.0, 3.05, 0.08], ["Ga", 0.0, -3.05, 0.07], ["Ga", -1.73, 1.53, -2.02], ["Ga", -1.73, -1.53, -2.02], ["Ga", -3.2, 0.0, 0.74], ["Ga", 2.87, 1.52, 0.7], ["Ga", 2.88, -1.52, 0.7], ["Ga", 0.11, 1.49, 3.01], ["Ga", 0.11, -1.5, 3.01], ["Ga", 1.52, 1.51, -2.63]], "0": [["O", 1.83, 0.0, 0.41], ["O", -1.79, 0.0, -0.59], ["O", -0.37, 1.51, 1.2], ["O", -0.39, -1.54, 1.22], ["O", 0.19, -1.53, -1.33], ["O", 0.19, 1.56, -1.36], ["Ga", 0.0, -3.04, 0.07], ["Ga", 0.01, 3.04, 0.06], ["Ga", -1.68, -1.53, -2.04], ["Ga", -1.68, 1.54, -2.04], ["Ga", -3.15, 0.01, 0.71], ["Ga", 2.87, 1.52, 0.68], ["Ga", 2.87, -1.52, 0.68], ["Ga", 0.11, 1.5, 2.97], ["Ga", 0.11, -1.52, 2.98], ["Ga", 1.52, -1.51, -2.64]], "-1": [["O", 1.95, 0.0, 0.41], ["O", -0.41, 1.57, 1.22], ["O", -0.41, -1.57, 1.22], ["O", -1.92, 0.0, -0.71], ["O", 0.18, -1.59, -1.38], ["O", 0.18, 1.59, -1.39], ["Ga", 0.02, -3.02, 0.05], ["Ga", 0.01, 3.02, 0.04], ["Ga", -1.69, 1.51, -2.04], ["Ga", -1.69, -1.52, -2.04], ["Ga", -3.16, 0.0, 0.66], ["Ga", 0.12, 1.51, 2.94], ["Ga", 0.12, -1.52, 2.95], ["Ga", 2.92, -1.51, 0.67], ["Ga", 2.92, 1.51, 0.67], ["Ga", 1.51, -1.52, -2.65]]}}}, "notes": {"on all the methods": ["Charges from +1 to −3 were calculated, in a supercell of 80 atoms whose images lie 9.5 Å apart. There, at one mean-value k-point, away from Γ, VASP relaxed 94 defect structures with PBEsol, and then, with r²SCAN, the best at each charge that the defect held. A relaxation stops, often at its first step in the second functional, once it is predicted to gain under 4 meV more in the first or 8 meV in the second (16 after its first step), and that gain is counted. One that runs out of steps may have up to 50 meV left. The size correction (after Kumagai and Oba) uses a static permittivity of 10.1 to 12.5 by axis. Of the structures in PBEsol, 12 began from random distortions on the reported site, at charges of +1, 0 and −1. Where PBEsol left other forms near the best there, the lowest few were relaxed in r²SCAN too. Last, three in PBEsol began from the best structure of a nearby charge. That stage found no clearly lower state that is counted. Each of two sites of Ga had its own search through the charges. The numbers here are for the site Ga2, on which the defect costs least in r²SCAN, to within 0.05 eV, at a charge of 0.", "The levels on the other site are only for information, and are from r²SCAN's energies in the first supercell, counted from HSE06's valence-band top. On Ga1 it costs 0.31 eV more in mid-gap, and has (+1/0) at 1.03 eV; (0/−1) at 2.74 eV.", "Only the nearest neighbours are listed, so longer bonds may be left out.", "An element's sites are numbered in the order in which the structure lists them.", "Every value leaves out spin–orbit coupling, which in r²SCAN hardly changes the host's gap.", "The host was relaxed with its symmetry kept. On a coarser k-mesh that both codes took, VASP's gap with the supercell's PAW files differs from our DFT code's in HSE06 by −0.022 eV (−0.5%), and in DD-RSH-CAM by −0.020 eV (−0.4%).", "DD-RSH-CAM's share of exact exchange comes from the electronic permittivity in r²SCAN, and wasn't made self-consistent. Fitted to the screening in the random-phase approximation on r²SCAN's bands, its inverse range is 1.48 Å⁻¹.", "The search can still miss a lower structure. In 91 settled defects of a random sample, twelve further random starting structures at each charge that they held lowered the least energy at some Fermi level by over 0.1 eV in 11, in r²SCAN's first supercell. The median of those falls was 0.4 eV (17% of the gap), and the largest 1.9 eV. Counting unstable charges too, 27 of 424 states fell by over 0.1 eV. This record's values include no such further random structures.", "To scale any error here, 0.1 eV is 2.4% of this crystal's gap in HSE06. The tests and other runs of ours that the methods' notes cite mostly used earlier builds of the programs."], "on r²SCAN": ["Aligned by the mean electrostatic potential, HSE06's valence-band top lies 0.86 eV below r²SCAN's, and its conduction-band bottom 0.34 eV above r²SCAN's, whose gap is 3.00 eV with the supercell's settings. Unless it is said below, a deep level stays put while those edges move, so its depth changes by that edge's shift.", "With r²SCAN, VASP also relaxed the states that are stable or nearly so in a larger supercell, of 160 atoms whose images lie 12.2 Å apart, and corrected them likewise. That changed their energies by −0.03 eV at +1, 0.00 eV at 0 and −0.01 eV at −1. The results include those changes, while the structures and the relaxation that follows a capture are the first cell's. Any other charge takes the change of the nearest one that was repeated. Counting from the valence-band top, the first cell alone gave (+1/0) at 1.60 eV; (0/−1) at 2.29 eV.", "At a charge of −1, with two unpaired electrons and 85% of the atoms' spin on one Ni, it has 6 O at 1.99 to 2.12 Å, where Ga had 6 O at 1.94 to 2.08 Å. At a charge of 0, with one unpaired electron and 75% of the atoms' spin on one Ni, it has 6 O at 1.87 to 2.08 Å, where Ga had 6 O at 1.94 to 2.08 Å. At a charge of +1, it has 6 O at 1.88 to 1.94 Å, where Ga had 6 O at 1.94 to 2.08 Å.", "At a charge of −1 the defect can capture a hole from the valence-band top, which frees 2.27 eV. The atoms then move, by 1.5 amu^½ Å in mass-weighted distance, and give 0.86 eV to phonons, so the emission peaks at 1.41 eV. Of that relaxation, 0.34 eV is the correction for the cell's size, mostly for the ions' polarisation beyond it. The motion and its forces are only those within the cell. By the forces that set off that motion, the phonons' mean energy is 64 meV, and so the Huang–Rhys factor is 13. That makes the band 0.55 eV wide at half its height in the cold, and 0.60 eV at 300 K. The two states' parabolas cross 0.58 eV up, which is the classical barrier to capture without light. Any error in HSE06's gap passes into these energies. Stiff modes rule the phonons' mean energy, so the Huang–Rhys factor is a lower bound. This isn't the light of a transition within Ni's own d or f shells, which wasn't calculated. The hole is taken from its band's edge, though by this method it first traps itself in this crystal, by 0.68 eV, which would lower the zero-phonon line by as much. In our tests of an earlier version of this method in GaN, emission peaks were 0.15 to 0.9 eV too low, or 4 to 26% of its gap.", "At a charge of +1 and −3 at least one starting structure didn't settle, or moved atoms too far out for this cell, and is left out. Where Ni has a partly filled d or f shell, its levels are less sure, since r²SCAN misplaces such a shell.", "With the Fermi level at the valence-band top, the formation energy is 9.71 eV at a charge of −2. By these runs that charge is never stable, and in a larger cell the defect may not keep it.", "No formation energy is given at a charge of −3, where the spin that lay lowest in PBEsol had some of its charge in a band, so that the one that was kept may be an excited state.", "O₂ is taken as no richer than at 1000 K and 1 bar, and all else is at 0 K. With the Fermi level less than 0.57 eV above the valence-band top, or less than 0.86 eV below the conduction-band bottom, its energy is below zero, so it would form until it had pushed the Fermi level back.", "HSE06 often makes so wide a gap too narrow, by a few tenths of an eV or, in the widest, by over 2 eV, so levels may lie further from one edge or both than is given, and one just inside the true gap may be missed. The edges' error also passes into the formation energies of charged states, and of those with a shallow or localised carrier.", "The chemical potentials rest on energies at 0 K in r²SCAN, by our DFT code, of the elements, the host and any competing phases, each relaxed within its symmetry and searched for lower magnetic states in small cells. Those phases were picked from lists of known and predicted crystals by earlier calculations and learned potentials' estimates, so one may have been missed. Unmeasured cells that seem to be only the host with a little of the guest weren't counted.", "The potentials depend on a compound of which our lists have no measured structure. If it isn't really so stable, the defect would usually cost less."], "on HSE06": ["Our DFT code then relaxed the perfect cell and nine of the defect's structures in HSE06, on the same lattice. The perfect cell's atoms moved by up to 0.02 Å, which gained 0.03 eV, and the defect's structures were given the same moves beforehand. The valence-band top and the gap of 4.21 eV are HSE06's by our DFT code for the crystal's own cell, whose atoms were relaxed likewise, but on a k-mesh and with its symmetry kept. That widened the gap by 0.01 eV.", "At each structure's end our DFT code searched for a lower electronic state, with the net spin free. The atoms were held in that search, so it can miss a state that is lower only once they have moved. For the states that count it found none more than 0.03 eV lower.", "At a charge of +1 the defect was also relaxed from the structure and spin that it has in DD-RSH-CAM, which gave no clearly lower state that it holds tightly. At a charge of 0 the defect was also relaxed from the structure and spin that it has in DD-RSH-CAM, which gave no clearly lower state that it holds tightly.", "With r²SCAN, VASP also relaxed the states that are stable or nearly so in a larger supercell, of 160 atoms whose images lie 12.2 Å apart, and corrected them likewise. That changed their energies by −0.03 eV at +1, 0.00 eV at 0 and −0.01 eV at −1. HSE06 wasn't run in that cell, and its energies at those charges are given the same changes. Any other charge takes the change of the nearest one that was repeated.", "As the Fermi level rises through the gap, the defect's charge goes from +1 to 0, then −1. (+1/0) lies 1.05 eV above the valence-band top and 3.15 eV below the conduction-band bottom. (0/−1) lies 1.76 eV above the valence-band top and 2.44 eV below the conduction-band bottom.", "Counting from the valence-band top, the study from r²SCAN's energies, in HSE06's gap of 4.20 eV on r²SCAN's structure, has (+1/0) at 1.63 eV; (0/−1) at 2.27 eV.", "At a charge of −1, with two unpaired electrons and 86% of the atoms' spin on one Ni, it has 6 O at 2.01 to 2.13 Å, where Ga had 6 O at 1.94 to 2.08 Å. At a charge of 0, with one unpaired electron and 75% of the atoms' spin on one Ni, it has 6 O at 1.87 to 2.08 Å, where Ga had 6 O at 1.94 to 2.08 Å. At a charge of +1, it has 6 O at 1.87 to 1.93 Å, where Ga had 6 O at 1.94 to 2.08 Å.", "The defect's own relaxation in HSE06 gained 0.02 eV at +1, 0.01 eV at 0, 0.01 eV at −1, 0.07 eV at −2 and 0.04 eV at −3.", "At a charge of 0 the defect can capture an electron from the conduction-band bottom, which frees 2.44 eV. The atoms then move, by 1.6 amu^½ Å in mass-weighted distance, and give 1.12 eV to phonons, so the emission peaks at 1.33 eV. Of that relaxation, 0.35 eV is the correction for the cell's size, mostly for the ions' polarisation beyond it. The motion and its forces are only those within the cell. By the forces that set off that motion, the phonons' mean energy is 77 meV, and so the Huang–Rhys factor is 14. That makes the band 0.69 eV wide at half its height in the cold, and 0.73 eV at 300 K. The two states' parabolas cross 0.39 eV up, which is the classical barrier to capture without light. Any error in HSE06's gap passes into these energies. Stiff modes rule the phonons' mean energy, so the Huang–Rhys factor is a lower bound. This isn't the light of a transition within Ni's own d or f shells, which wasn't calculated. This hybrid's light, as it's calculated here, wasn't checked against measurement.", "At a charge of +1 and −3 at least one starting structure didn't settle, or moved atoms too far out for this cell, and is left out. Where Ni has a partly filled d or f shell, its levels are less sure, since its starting structures and spins come from semilocal functionals, and a hybrid too can misplace such a shell.", "HSE06 often makes so wide a gap too narrow, by a few tenths of an eV or, in the widest, by over 2 eV, so levels may lie further from one edge or both than is given, and one just inside the true gap may be missed."], "on DD-RSH-CAM": ["Our DFT code then relaxed the perfect cell and nine of the defect's structures in DD-RSH-CAM, on the same lattice. The perfect cell's atoms moved by up to 0.06 Å, which gained 0.18 eV, and the defect's structures were given the same moves beforehand. The valence-band top and the gap of 5.72 eV are DD-RSH-CAM's by our DFT code for the crystal's own cell, whose atoms were relaxed likewise, but on a k-mesh and with its symmetry kept. That widened the gap by 0.04 eV. DD-RSH-CAM's share of exact exchange falls from 100% at short range to 26% at long range, which is the inverse of the crystal's electronic permittivity, and is half way between at 0.3 Å.", "At each structure's end our DFT code searched for a lower electronic state, with the net spin free. The atoms were held in that search, so it can miss a state that is lower only once they have moved. At a charge of +1 the state that counts is that search's, with four unpaired electrons, and lies 1.49 eV below the state with no net spin from which the search began, which is part of its gain on relaxing. At a charge of 0 the state that counts is that search's, with three unpaired electrons, and lies 0.70 eV below the state with one unpaired electron from which the search began, which is part of its gain on relaxing. At a charge of −3 it found a state 0.37 eV lower, with a net moment of 2.0 μB, which isn't counted, since a carrier is in a band or a wide orbital there, which gains too much by exchange with itself in so small a cell.", "At a charge of +1 the defect was also relaxed from the structure and spin that it has in HSE06, which gave the state that counts, whose gain on relaxing is from there. At a charge of 0 the defect was also relaxed from the structure and spin that it has in HSE06, which gave no clearly lower state that it holds tightly.", "With r²SCAN, VASP also relaxed the states that are stable or nearly so in a larger supercell, of 160 atoms whose images lie 12.2 Å apart, and corrected them likewise. That changed their energies by −0.03 eV at +1, 0.00 eV at 0 and −0.01 eV at −1. DD-RSH-CAM wasn't run in that cell, and its energies at those charges are given the same changes. Any other charge takes the change of the nearest one that was repeated.", "As the Fermi level rises through the gap, the defect's charge goes from +1 to 0, then −1. (+1/0) lies 1.55 eV above the valence-band top and 4.17 eV below the conduction-band bottom. (0/−1) lies 2.50 eV above the valence-band top and 3.23 eV below the conduction-band bottom.", "Counting from the valence-band top, the study from r²SCAN's energies, in HSE06's gap of 4.2 eV, has (+1/0) at 1.63 eV; (0/−1) at 2.27 eV. That puts (+1/0) 2.56 eV and (0/−1) 1.92 eV below HSE06's conduction-band bottom.", "At a charge of −1, with two unpaired electrons and 91% of the atoms' spin on one Ni, it has 6 O at 2.02 to 2.15 Å, where Ga had 6 O at 1.93 to 2.08 Å. At a charge of 0, with three unpaired electrons and 82% of the atoms' spin on one Ni, it has 6 O at 1.93 to 2.08 Å, where Ga had 6 O at 1.93 to 2.08 Å. At a charge of +1, with four unpaired electrons and 61% of the atoms' spin on one Ni, it has 6 O at 1.90 to 2.07 Å, where Ga had 6 O at 1.93 to 2.08 Å.", "In DD-RSH-CAM some of the charge is in a band at a charge of −2, so that state is left out.", "The defect's own relaxation in DD-RSH-CAM gained 1.52 eV at +1, 0.72 eV at 0, 0.04 eV at −1 and 0.28 eV at −3.", "At a charge of 0 the defect can capture an electron from the conduction-band bottom, which frees 3.23 eV. The atoms then move, by 1.2 amu^½ Å in mass-weighted distance, and give 0.95 eV to phonons, so the emission peaks at 2.27 eV. Of that relaxation, 0.36 eV is the correction for the cell's size, mostly for the ions' polarisation beyond it. The motion and its forces are only those within the cell. By the forces that set off that motion, the phonons' mean energy is 79 meV, and so the Huang–Rhys factor is 12. That makes the band 0.65 eV wide at half its height in the cold, and 0.68 eV at 300 K. The two states' parabolas cross 1.4 eV up, which is the classical barrier to capture without light. Any error in DD-RSH-CAM's gap passes into these energies. Stiff modes rule the phonons' mean energy, so the Huang–Rhys factor is a lower bound. This isn't the light of a transition within Ni's own d or f shells, which wasn't calculated. This hybrid's light, as it's calculated here, wasn't checked against measurement.", "At a charge of +1 and −3 at least one starting structure didn't settle, or moved atoms too far out for this cell, and is left out. Where Ni has a partly filled d or f shell, its levels are less sure, since its starting structures and spins come from semilocal functionals, and a hybrid too can misplace such a shell.", "In our tests on oxides of Zn, Cd or main-group metals, DD-RSH-CAM's gap was usually wider than the measured one, in nine of them by 0.7 eV on average. So this gap may be too wide, and levels may lie nearer one edge or both than is given.", "The search can miss holes that are trapped on separate anions, and the hybrid was given a further start for them only where its notes say so, on one choice of atoms. So a state with several holes may lie lower than any here, by some tenths of an eV or more, which would move or add levels on the valence band's side."]}, "run_times": ["HSE06 single point, with a search for lower states, in our DFT code (80 atoms): 228 s on 8 vCPUs (AMD EPYC).", "HSE06 relaxation, with a search for lower states, in our DFT code (80 atoms): 163 s on 8 vCPUs (AMD EPYC).", "HSE06 band edges of the host in our DFT code (10 atoms): 18 s on 16 vCPUs (AMD EPYC).", "HSE06 relaxation of the host's own cell in our DFT code (10 atoms): 97 s on 8 vCPUs (Intel Xeon).", "HSE06 band edges of the host in our DFT code (10 atoms): 29 s on 8 vCPUs (AMD EPYC).", "HSE06 relaxation, with a search for lower states, in our DFT code, 5 runs (80 atoms): 20 to 58 s each on one H200.", "HSE06 relaxation, with a search for lower states, in our DFT code, 4 runs (80 atoms): 21 to 33 s each on one H100.", "DD-RSH-CAM single point, with a search for lower states, in our DFT code (80 atoms): 378 s on 8 vCPUs (AMD EPYC).", "DD-RSH-CAM relaxation, with a search for lower states, in our DFT code (80 atoms): 300 s on 8 vCPUs (AMD EPYC).", "DD-RSH-CAM band edges of the host in our DFT code (10 atoms): 24 s on 16 vCPUs (AMD EPYC).", "DD-RSH-CAM relaxation of the host's own cell in our DFT code (10 atoms): 240 s on 8 vCPUs (Intel Xeon).", "DD-RSH-CAM band edges of the host in our DFT code (10 atoms): 210 s on 8 vCPUs (Intel Xeon).", "DD-RSH-CAM relaxation, with a search for lower states, in our DFT code, 6 runs (80 atoms): 77 to 167 s each on one H200.", "DD-RSH-CAM relaxation, with a search for lower states, in our DFT code, 3 runs (80 atoms): 41 to 161 s each on one H100.", "HSE06 single point, with a search for lower states, in our DFT code (80 atoms): 15 s on one H200.", "DD-RSH-CAM single point, with a search for lower states, in our DFT code (80 atoms): 33 s on one H100.", "HSE06 single point of a reference in our DFT code, 2 runs (1 to 4 atoms): 37 to 104 s each on 8 vCPUs (AMD EPYC).", "r²SCAN single point, with a search for lower states, in our DFT code, 4 runs (80 atoms): 55 to 106 s each on 8 vCPUs (AMD EPYC).", "r²SCAN single point of a reference in our DFT code, 2 runs (1 to 4 atoms): 4 to 5 s each on 8 vCPUs (AMD EPYC).", "G₀W₀ of the host in our DFT code (10 atoms): 16 s on 16 vCPUs (AMD EPYC).", "G₀W₀ of a doped supercell in our DFT code (80 atoms): 44 s on 16 vCPUs (AMD EPYC)."]}